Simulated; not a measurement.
{"formula": "Sr2VMoO6", "space_group": "Cmme", "property": "refractive index and optical absorption", "method": {"name": "r²SCAN+U by independent particles, moved to HSE06's gap, without excitons, local fields, phonons or spin–orbit coupling", "program": "our DFT code", "known_error": "We have no test on magnets, and in our tests on 54 other crystals with direct gaps over 1.2 eV, it missed the refractive index measured below the gap by 3% on average."}, "notes": ["Those differ slightly, which adds to the error of any difference between the runs, and can by itself fail a check.", "In a magnet one shift for all transitions is crude, and those within an ion's own shell, which colour many such crystals, are missing.", "The onsets share the error of HSE06's gap. In our tests on 44 magnetic insulators of 3d metals, HSE06 missed the measured gap, mostly an edge of absorption, by 0.7 eV on average, and was usually too wide.", "The remaining notes are on the crystal's structure and ground state.", "In r²SCAN+U, our DFT code puts Mo₂O₃, of which our lists have no measured sample, 0.2 eV per Mo below a mixture of Mo and MoO₂, with the metal at its fitted energy. VASP, whose U acts on other orbitals, puts it 0.1 eV above. So the energy of a reaction in which trivalent Mo changes its valence is unsure by a few tenths of an eV per Mo, which can bear on the energy above the hull.", "The gap in r²SCAN+U may be too narrow, but a U on Mo or W can also open a gap in a crystal that is really a metal.", "r²SCAN+U can choose the wrong magnetic order, or give one to a crystal that really has none.", "A U can give moments to a compound with one d electron that really has none, as it does the metal SrVO₃, and VO₂, whose ions really pair.", "With a U, an order of the d orbitals can distort a crystal far more than it really does."], "caution": "Some of these results are doubtful; see the notes after them.", "values": {"refractive_index_at_long_wavelengths": 3.08, "electronic_permittivity": 9.68, "refractive_index_at_589_nm": 1.4, "refractive_index_at_589_nm_by_polarisation": {"along a": 0.64, "along b": 2.79, "along c": 0.77}, "birefringence_at_long_wavelengths": 1.08, "birefringence_at_589_nm": 2.151, "abbe_number": null, "onset_of_direct_absorption_at_1_per_μm_eV": 0.99, "onset_above_band_gap_eV": 0.29, "onset_of_direct_absorption_at_10_per_μm_eV": 1.15, "direct_absorption_at_589_nm_per_μm": 23, "efficiency_of_an_ideal_solar_cell_0.5_μm_thick_by_direct_absorption_percent": 18.9}, "structure": {"cell": {"a": 7.884, "b": 7.928, "c": 7.79}, "sites": [["Sr", "8n", 0.2499, 0.25, 0.2309], ["V", "4c", 0, 0, 0], ["Mo", "4d", 0, 0, 0.5], ["O", "4a", 0.25, 0, 0], ["O", "4b", 0.25, 0, 0.5], ["O", "4g", 0, 0.25, 0.5328], ["O", "4g", 0, 0.25, 0.9793], ["O", "8m", 0, 0.0237, 0.2395]], "relaxed_in": "r²SCAN+U (U = 1 eV on V and 2.7 eV on Mo)", "starting_structure": "a calculated one from the Materials Project"}, "ground_state": {"method": "r²SCAN+U", "program": "our DFT code", "energy_above_hull_meV_per_atom": 19, "magnetic_order": "antiferromagnetic"}, "notes_on_the_results": {"notes": ["Every transition is moved up by 0.25 eV, which makes the least direct gap 0.91 eV, as in HSE06. The band gap in HSE06 is 0.70 eV, and without phonons nothing is absorbed between the two.", "The transition across r²SCAN+U's least direct gap is forbidden or nearly so: its Kane energy 2|p|²/m is under 0.01 eV. No transition at that point up to 3.0 eV higher has a mean Kane energy of 1 eV.", "Some polarisation reaches 1 per μm at 0.97 eV, and at 1.18 eV all of them do, a spread of 0.21 eV. By axis, it is first reached at 1.02 eV along a, 1.18 eV along b and 0.97 eV along c.", "Up to 8 eV, the mean ε₂, smoothed, has 5 peaks, of which the lowest in energy and the most prominent are 13 at 1.3 eV, 13 at 1.6 eV, 3.1 at 2.6 eV and 4.5 at 5.5 eV.", "Light of 589 nm lies above the direct gap, so the index there is the real part of a complex one, which we haven't tested and which can change fast with the wavelength. The mean index rises by 0.6069 from 656 to 486 nm, for an Abbe number of 0.7, which doesn't count, since the crystal absorbs at or near those wavelengths.", "The mean indices, the absorption, its onsets and the efficiency are from n and k averaged over the three principal polarisations, whose permittivities are the eigenvalues of the complex tensor. The electronic permittivity is the mean of those eigenvalues in the static limit, and so needn't be the mean index squared. At 589 nm the three polarisations have indices of 0.64, 0.77 and 2.79, and coefficients 4πk/λ of 26, 42 and 2.7 per μm. Where the polarisations differ much, a real film or powder can be far from their mean, depending on its grains' size and orientation. Strong transitions at lower photon energies push at least one polarisation's ε₁ near or below zero there. Local fields and those transitions' lifetimes would move and weaken that resonance, so the values at this wavelength are only rough.", "Sunlight (AM1.5G) offers 60.6 mA/cm² above the band gap of 0.70 eV, of which a film 500 nm thick on a mirror, with no reflection at its front, absorbs 48.9 by direct transitions. With only the radiative loss of a perfect absorber with that gap, a film's efficiency would be 18.9%.", "HSE06 can hold up moments and open a false gap in a compound of a 4d or 5d metal that is really a metal, as many ruthenates and molybdates are.", "The remaining notes are on the crystal's structure and ground state.", "The crystal's relaxation began in space group Pmna with 20 atoms in the primitive cell, and didn't keep that symmetry.", "Another structure of this formula, one built by analogy with a form of Sr₂MnMoO₆, in space group I4/m, lies 12 meV per atom below the crystal.", "The lowest calculated mixture of competing phases rests on the fitted energy of Mo, with which that metal's compounds are usually off by 0.1 eV for each of its atoms, and seldom by over 0.3. Alloys and other metal-rich compounds of Mo are left out in r²SCAN+U, and one of them might lower the mixture."]}, "run_times": {"this_property": ["Our DFT code, HSE06 single point with band energies (40 atoms, 3×3×3 k-mesh, bands at 10 k-points, spin-polarised): 2.6 min on 32 vCPUs (AMD EPYC).", "Our DFT code, PBEsol+U single point, 2 runs (40 atoms, 8 k-points, spin-polarised): 20 to 25 s each on 4 vCPUs (AMD EPYC).", "Our DFT code, PBEsol+U search for the lowest filling of the orbitals (40 atoms, 8 k-points, spin-polarised, light settings): 5.7 min on 4 vCPUs (AMD EPYC).", "Our DFT code, HSE06 single point with band energies (40 atoms, 3×3×3 k-mesh, bands at 10 k-points, spin-polarised): 19 min on 32 vCPUs (AMD EPYC).", "Our DFT code, r²SCAN+U single point with independent-particle optics, 2 runs (40 atoms, 96 k-points, spin-polarised): 1.8 min (1 k-point for the optics, 130 empty bands) and 2.1 h (189 empty bands) on 16 vCPUs (AMD EPYC).", "Together these used 45 vCPU-hours."]}}